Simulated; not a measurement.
{"material": "Ag", "structure_type": "space group P6_3/mmc", "space_group": "P6_3/mmc (194)", "method": "Plane-wave PAW DFT, on a perfect, fully ordered crystal. r²SCAN, PBEsol and RPBE each relaxed it at 0 K within its space group, and searched its primitive cell for a lower electronic or magnetic state. Each keeps its own lattice. The main method is r²SCAN, whose lattice and moments any further method takes, with no such search. Spin–orbit coupling is left out unless it's named. The linearised Boltzmann equation was solved with harmonic phonons and their couplings from density-functional perturbation theory. It leaves out thermal expansion, anharmonicity, defects, and scattering by other electrons or by spins. A mean resistivity is that of the mean conductivity. A mean free path is the Fermi surface's ρλ over the resistivity, unless it's weighted by the current.", "lab_check": "This method passed its lab check on elemental metals. At room temperature the main method differed from the measured phonon-limited resistivities of 7 nonmagnetic cubic metals by 8% on average (6 too low), and gave no value for one hexagonal one. In the one magnet, whose scattering by spins it leaves out, it was 55% too low. It differed from less certain values for Ru by 13% on average (all too low).", "conventional_cell_by_method": {"r²SCAN": {"a_A": 2.9008, "c_A": 9.5038}, "PBEsol": {"a_A": 2.8636, "c_A": 9.3875}, "RPBE": {"a_A": 2.9763, "c_A": 9.7494}}, "primitive_cell_in_r²SCAN": {"vectors_A": [[2.9008, 0.0, 0.0], [-1.4504, 2.5122, 0.0], [0.0, 0.0, 9.5038]], "fractional_sites": [["Ag", 0.0, 0.0, 0.0], ["Ag", 0.0, 0.0, 0.5], ["Ag", 0.3333, 0.6667, 0.25], ["Ag", 0.6667, 0.3333, 0.75]]}, "by_method": {"r²SCAN": {"resistivity_uohm_cm": {"295 K": {"along a": 1.94, "along c": 1.86, "mean": 1.91}, "373 K": {"along a": 2.47, "along c": 2.38, "mean": 2.44}, "673 K": {"along a": 4.49, "along c": 4.32, "mean": 4.43}}, "at_295_K": {"mean_free_path_nm": {"along a": 43.8, "along c": 47.3}, "current_weighted_mean_free_path_nm": {"along a": 45.7, "along c": 48.2}}, "on_the_0_K_Fermi_surface": {"electron_phonon_coupling": 0.149, "transport_coupling": {"along a": 0.14, "along c": 0.137}, "log_mean_phonon_meV": 11.9, "squared_plasma_energy_eV2": {"along a": 83.6, "along c": 85.0}}}, "PBEsol": {"resistivity_uohm_cm": {"295 K": {"along a": 1.82, "along c": 1.73, "mean": 1.79}, "373 K": {"along a": 2.33, "along c": 2.21, "mean": 2.29}, "673 K": {"along a": 4.26, "along c": 4.04, "mean": 4.18}}, "at_295_K": {"mean_free_path_nm": {"along a": 46.0, "along c": 50.3}, "current_weighted_mean_free_path_nm": {"along a": 48.1, "along c": 51.3}}, "on_the_0_K_Fermi_surface": {"electron_phonon_coupling": 0.131, "transport_coupling": {"along a": 0.127, "along c": 0.123}, "log_mean_phonon_meV": 12.4, "squared_plasma_energy_eV2": {"along a": 80.1, "along c": 81.5}}}, "RPBE": {"resistivity_uohm_cm": {"295 K": {"along a": 2.36, "along c": 2.3, "mean": 2.34}, "373 K": {"along a": 3.0, "along c": 2.92, "mean": 2.97}, "673 K": {"along a": 5.41, "along c": 5.27, "mean": 5.36}}, "at_295_K": {"mean_free_path_nm": {"along a": 37.5, "along c": 39.9}, "current_weighted_mean_free_path_nm": {"along a": 38.8, "along c": 40.6}}, "on_the_0_K_Fermi_surface": {"electron_phonon_coupling": 0.169, "transport_coupling": {"along a": 0.154, "along c": 0.152}, "log_mean_phonon_meV": 10.9, "squared_plasma_energy_eV2": {"along a": 75.6, "along c": 76.4}}}, "r²SCAN with spin–orbit coupling": {"resistivity_uohm_cm": {"295 K": {"along a": 1.96, "along c": 1.89, "mean": 1.94}, "373 K": {"along a": 2.51, "along c": 2.41, "mean": 2.47}, "673 K": {"along a": 4.55, "along c": 4.38, "mean": 4.49}}, "at_295_K": {"mean_free_path_nm": {"along a": 43.2, "along c": 46.6}, "current_weighted_mean_free_path_nm": {"along a": 45.1, "along c": 47.6}}, "on_the_0_K_Fermi_surface": {"electron_phonon_coupling": 0.15, "transport_coupling": {"along a": 0.142, "along c": 0.138}, "log_mean_phonon_meV": 11.8, "squared_plasma_energy_eV2": {"along a": 83.2, "along c": 84.5}}}}, "mean_resistivity_at_295_K": {"range_across_methods_as_percent_of_their_mean": 28.0, "over_copper's_in_the_same_functional": {"r²SCAN": 1.15, "PBEsol": 1.11, "RPBE": 1.26, "r²SCAN with spin–orbit coupling": 1.17}}, "convergence_in_r²SCAN_at_295_K": {"meshes": {"electrons": [24, 24, 6], "phonons": [6, 6, 2], "scattering": [24, 24, 8]}, "compared_with": "only a scattering mesh of half the divisions", "largest_change_of_the_resistivity_along_an_axis_percent": -0.4}, "run_times": ["r²SCAN relaxation of the crystal, with a search for lower electronic states, in the DFT code (4 atoms): 40 s on 32 vCPUs (AMD EPYC 9755).", "PBEsol relaxation of the crystal, with a search for lower electronic states, in the DFT code (4 atoms): 35 s on 32 vCPUs (Intel Xeon).", "RPBE relaxation of the crystal, with a search for lower electronic states, in the DFT code (4 atoms): 33 s on 32 vCPUs (Intel Xeon).", "r²SCAN phonons and phonon-limited resistivity, in the DFT code, 2 runs (4 atoms): 862 to 1,066 s each on 32 vCPUs (AMD EPYC 9755).", "PBEsol phonons and phonon-limited resistivity, in the DFT code (4 atoms): 39 s on one H100.", "RPBE phonons and phonon-limited resistivity, in the DFT code, 2 runs (4 atoms): 465 to 643 s each on 32 vCPUs (AMD EPYC 9755, Intel Xeon).", "r²SCAN with spin–orbit coupling phonons and phonon-limited resistivity, in the DFT code, 2 runs (4 atoms): 3,669 to 6,170 s each on 32 vCPUs (AMD EPYC 9755, Intel Xeon).", "PBEsol phonons and phonon-limited resistivity, in the DFT code (4 atoms): 756 s on 32 vCPUs (Intel Xeon)."]}